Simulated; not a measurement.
{"material": "amorphous Si₀.₈Ga₀.₂O₁.₉ on Ge", "family": "amorphous insulators on silicon, germanium and other cubic channels", "design": {"channel": "Ge", "host": "Si", "guest": "Ga", "share": 0.2, "nitrogen": 0}, "what": "one cell of amorphous Si₀.₈Ga₀.₂O₁.₉", "formula": "Ga8O76Si32", "method": "Quenched from the melt with the learned potential PET-MAD, which also gave the vibrations, and relaxed with its cell in r²SCAN (our DFT code). The gap with vibrations is from one snapshot, so its difference from the gap at rest is noisy. A gap is at Γ. It passes over one filled level for every 20 anions, and up to as many empty ones that are spread over fewer than ten atoms. The optical permittivity is from r²SCAN in VASP.", "check_against_measurements": {"summary": "This method failed its check, against internal photoemission from one group on 12 channels and photoemission from seven groups on silicon. Between channels, a change in the insulator's conduction edge over the channel's valence edge was 0.68 eV off (root mean square), where 0.5 was allowed and predicting no change gives 0.70. A change of insulator was 0.69 eV off for electrons, against 0.64, and 0.87 for holes, against 0.92. Without silica, both were about twice as far off as predicting no change. Against internal photoemission, the conduction edges of insulators other than silica lay 0.5 eV too low on silicon, on average, and 0.5 eV too high on germanium. Barriers for holes were 0.7 eV too high on average, and Al₂O₃'s and HfO₂'s on silicon 0.9 to 2.3 eV too high. Nine of the alloy channels weren't compared, SiGe among them. The channel's gap, which the barrier for electrons subtracts, is unchecked, as are the density, the permittivity and the bonds.", "properties": {}}, "caveats": ["By our own rule, a cell is partly crystallised if its cations' strongest Bragg peak is over half a perfect crystal's. Glassy ones have 0.15 to 0.4 of it, and some lie between.", "The hybrid's gaps of these glasses can miss those of real films by about 2 eV either way. Silica's is 9.9 eV against a measured 8.9 (Afanas'ev and Stesmans, 2000)."], "quench_ps": 13.8, "partly_crystallised": false, "density_g_cm3": 2.458, "optical_permittivity_zz": 2.197, "gap_ev": {"r2scan": 4.584, "hse06": 5.797, "dielectric_dependent_pbe0": 8.763, "dielectric_dependent_pbe0_with_vibrations": 8.336}, "cations": {"Ga": {"anions_around": 3.75, "median_bond_angstrom": 1.816}, "Si": {"anions_around": 4.0, "median_bond_angstrom": 1.619}}, "largest_force_left_ev_angstrom": 0.023, "structure_from_learned_potential": {"lattice_angstrom": [[12.221, 0.0, 0.0], [0.0, 12.221, 0.0], [0.0, 0.0, 12.221]], "sites_fractional": [["O", 0.719, 0.6793, 0.9332], ["O", 0.0761, 0.722, 0.027], ["O", 0.714, 0.941, 0.5665], ["O", 0.5171, 0.2623, 0.3415], ["Si", 0.1486, 0.9006, 0.8402], ["Si", 0.0273, 0.8155, 0.5227], ["Ga", 0.9484, 0.4674, 0.0737], ["Si", 0.3159, 0.7399, 0.4097], ["O", 0.4866, 0.1307, 0.1759], ["O", 0.0628, 0.4023, 0.0127], ["O", 0.2629, 0.1829, 0.8395], ["Si", 0.8135, 0.8817, 0.0705], ["O", 0.5675, 0.7765, 0.6335], ["O", 0.2634, 0.4722, 0.0161], ["Ga", 0.1027, 0.5938, 0.4812], ["Si", 0.067, 0.8516, 0.0591], ["Ga", 0.2622, 0.7978, 0.6079], ["O", 0.3603, 0.3214, 0.1535], ["O", 0.0078, 0.6884, 0.55], ["Si", 0.7417, 0.6295, 0.4561], ["O", 0.0519, 0.8286, 0.391], ["Si", 0.9324, 0.5236, 0.3318], ["O", 0.7521, 0.7421, 0.524], ["Si", 0.6615, 0.2955, 0.615], ["O", 0.3632, 0.7725, 0.9794], ["O", 0.4158, 0.6708, 0.3579], ["Si", 0.29, 0.0632, 0.3499], ["O", 0.4734, 0.4831, 0.0723], ["O", 0.633, 0.3421, 0.1296], ["O", 0.866, 0.0893, 0.4837], ["O", 0.941, 0.8846, 0.0378], ["O", 0.908, 0.4765, 0.21], ["O", 0.7384, 0.9094, 0.9664], ["Si", 0.9825, 0.3956, 0.5358], ["O", 0.575, 0.3442, 0.5309], ["O", 0.7403, 0.5368, 0.5514], ["O", 0.336, 0.1392, 0.0352], ["O", 0.0585, 0.9772, 0.7858], ["O", 0.7173, 0.1435, 0.2679], ["Si", 0.1434, 0.8681, 0.3064], ["Si", 0.7278, 0.0122, 0.2653], ["Si", 0.8223, 0.9648, 0.4898], ["O", 0.6038, 0.9624, 0.2567], ["Si", 0.4911, 0.671, 0.662], ["O", 0.3548, 0.8331, 0.4961], ["O", 0.1198, 0.771, 0.8196], ["O", 0.4776, 0.4682, 0.3847], ["O", 0.778, 0.7591, 0.1197], ["Si", 0.4932, 0.2142, 0.7337], ["O", 0.1442, 0.9186, 0.9731], ["Si", 0.3202, 0.2146, 0.5594], ["Si", 0.7904, 0.4884, 0.6621], ["Si", 0.3664, 0.1961, 0.9189], ["O", 0.47, 0.601, 0.5531], ["O", 0.4771, 0.3453, 0.7457], ["O", 0.1831, 0.9884, 0.3438], ["O", 0.5343, 0.5935, 0.7589], ["O", 0.9845, 0.2619, 0.5457], ["Si", 0.4778, 0.8232, 0.0218], ["Ga", 0.3747, 0.8126, 0.8364], ["O", 0.0518, 0.5775, 0.3409], ["Si", 0.3713, 0.404, 0.0486], ["O", 0.8759, 0.131, 0.6898], ["Si", 0.1579, 0.4532, 0.9356], ["O", 0.1305, 0.8608, 0.5957], ["O", 0.366, 0.3173, 0.4895], ["O", 0.4707, 0.1504, 0.8494], ["O", 0.7958, 0.9767, 0.1584], ["Si", 0.8273, 0.6061, 0.8851], ["O", 0.9203, 0.4246, 0.4214], ["O", 0.623, 0.6271, 0.3971], ["O", 0.5667, 0.7412, 0.0738], ["Si", 0.1855, 0.2653, 0.7694], ["Si", 0.4834, 0.3463, 0.4348], ["O", 0.8542, 0.5124, 0.9714], ["O", 0.9204, 0.8921, 0.5412], ["Ga", 0.9998, 0.1029, 0.7566], ["O", 0.4586, 0.9249, 0.1047], ["O", 0.0995, 0.8747, 0.1828], ["O", 0.2369, 0.6678, 0.4958], ["O", 0.3726, 0.73, 0.707], ["Si", 0.4989, 0.5916, 0.4229], ["Ga", 0.6108, 0.2378, 0.2313], ["Si", 0.6841, 0.6809, 0.0686], ["Ga", 0.5666, 0.4517, 0.7973], ["Si", 0.0606, 0.6847, 0.8998], ["Si", 0.6036, 0.4504, 0.0602], ["O", 0.5256, 0.8504, 0.8918], ["O", 0.2917, 0.1196, 0.4698], ["O", 0.2222, 0.2545, 0.641], ["O", 0.7887, 0.5686, 0.7656], ["Si", 0.4863, 0.9967, 0.2136], ["O", 0.7711, 0.2646, 0.5529], ["O", 0.0612, 0.2291, 0.7861], ["Si", 0.3622, 0.1898, 0.1558], ["O", 0.3966, 0.322, 0.9478], ["O", 0.2721, 0.9092, 0.7876], ["O", 0.6182, 0.1964, 0.6908], ["O", 0.931, 0.6858, 0.8715], ["O", 0.3969, 0.9908, 0.3109], ["Ga", 0.6773, 0.826, 0.8644], ["O", 0.1161, 0.5677, 0.8846], ["O", 0.8342, 0.6103, 0.3653], ["O", 0.2464, 0.7844, 0.3069], ["O", 0.1946, 0.3838, 0.8287], ["Si", 0.8773, 0.187, 0.5699], ["O", 0.4143, 0.1655, 0.6393], ["O", 0.7859, 0.946, 0.3641], ["Si", 0.6941, 0.8186, 0.6156], ["O", 0.7443, 0.8133, 0.7374], ["O", 0.6711, 0.5574, 0.1094], ["O", 0.6272, 0.4398, 0.9306], ["O", 0.9069, 0.4348, 0.6415], ["O", 0.6931, 0.399, 0.7005], ["O", 0.0975, 0.4576, 0.5429], ["O", 0.281, 0.1538, 0.2518]]}, "structure_after_r2scan": {"lattice_angstrom": [[12.288, 0.117, 0.107], [0.117, 12.211, 0.083], [0.107, 0.083, 12.034]], "sites_fractional": [["O", 0.7194, 0.6776, 0.932], ["O", 0.0747, 0.7259, 0.0303], ["O", 0.7115, 0.9422, 0.5675], ["O", 0.518, 0.2592, 0.345], ["Si", 0.1481, 0.907, 0.8393], ["Si", 0.026, 0.81, 0.5265], ["Ga", 0.9519, 0.4649, 0.0686], ["Si", 0.314, 0.7371, 0.4006], ["O", 0.4867, 0.13, 0.1793], ["O", 0.0682, 0.4004, 0.0091], ["O", 0.2654, 0.1881, 0.8454], ["Si", 0.8087, 0.879, 0.0676], ["O", 0.5623, 0.78, 0.6315], ["O", 0.2646, 0.4751, 0.018], ["Ga", 0.1039, 0.5889, 0.4785], ["Si", 0.0614, 0.8559, 0.06], ["Ga", 0.26, 0.7889, 0.6027], ["O", 0.3602, 0.3232, 0.1604], ["O", 0.0088, 0.682, 0.5523], ["Si", 0.7399, 0.6292, 0.45], ["O", 0.0518, 0.8267, 0.3932], ["Si", 0.935, 0.5247, 0.3286], ["O", 0.7441, 0.7434, 0.5149], ["Si", 0.6636, 0.2969, 0.6144], ["O", 0.362, 0.7756, 0.9831], ["O", 0.4167, 0.6705, 0.3479], ["Si", 0.2895, 0.0594, 0.3562], ["O", 0.4725, 0.4846, 0.0756], ["O", 0.6317, 0.3397, 0.129], ["O", 0.8681, 0.0854, 0.4881], ["O", 0.9357, 0.8841, 0.0336], ["O", 0.9123, 0.4772, 0.2066], ["O", 0.733, 0.9069, 0.9634], ["Si", 0.9848, 0.3915, 0.5339], ["O", 0.5764, 0.3477, 0.531], ["O", 0.7425, 0.5372, 0.5485], ["O", 0.3348, 0.1419, 0.0419], ["O", 0.0634, 0.9878, 0.7799], ["O", 0.7168, 0.1405, 0.2699], ["Si", 0.141, 0.8699, 0.3062], ["Si", 0.7268, 0.0093, 0.2671], ["Si", 0.8229, 0.9623, 0.4928], ["O", 0.6035, 0.9607, 0.2631], ["Si", 0.4891, 0.6729, 0.6594], ["O", 0.3492, 0.8297, 0.4878], ["O", 0.1175, 0.7782, 0.8204], ["O", 0.4758, 0.4677, 0.3827], ["O", 0.775, 0.7563, 0.1195], ["Si", 0.4965, 0.2142, 0.7361], ["O", 0.1384, 0.9245, 0.9737], ["Si", 0.3234, 0.2114, 0.5631], ["Si", 0.7919, 0.4874, 0.6605], ["Si", 0.3683, 0.1987, 0.9239], ["O", 0.4702, 0.6052, 0.5485], ["O", 0.4789, 0.3455, 0.7465], ["O", 0.1829, 0.9867, 0.3489], ["O", 0.5336, 0.594, 0.7567], ["O", 0.9862, 0.2574, 0.5424], ["Si", 0.4766, 0.8232, 0.0223], ["Ga", 0.3728, 0.8148, 0.8365], ["O", 0.0529, 0.5776, 0.3371], ["Si", 0.372, 0.4064, 0.0533], ["O", 0.8774, 0.1383, 0.6958], ["Si", 0.163, 0.4575, 0.9347], ["O", 0.1286, 0.8529, 0.5982], ["O", 0.3678, 0.3151, 0.4921], ["O", 0.4734, 0.1507, 0.8547], ["O", 0.7901, 0.9743, 0.1553], ["Si", 0.8295, 0.6069, 0.8825], ["O", 0.9229, 0.4247, 0.4196], ["O", 0.6235, 0.6223, 0.3892], ["O", 0.5654, 0.7394, 0.0738], ["Si", 0.1884, 0.2703, 0.7728], ["Si", 0.484, 0.3462, 0.4362], ["O", 0.8562, 0.5099, 0.9681], ["O", 0.9175, 0.8856, 0.5467], ["Ga", 0.003, 0.1158, 0.7602], ["O", 0.462, 0.9258, 0.1057], ["O", 0.0902, 0.8836, 0.1847], ["O", 0.2372, 0.6625, 0.489], ["O", 0.3693, 0.7298, 0.7061], ["Si", 0.499, 0.5913, 0.4165], ["Ga", 0.6102, 0.2346, 0.2316], ["Si", 0.6831, 0.6785, 0.069], ["Ga", 0.5657, 0.4518, 0.7965], ["Si", 0.06, 0.69, 0.9016], ["Si", 0.6024, 0.4508, 0.0614], ["O", 0.5231, 0.8498, 0.8891], ["O", 0.2941, 0.1141, 0.4776], ["O", 0.2232, 0.2529, 0.6429], ["O", 0.7927, 0.5698, 0.7622], ["Si", 0.4875, 0.9952, 0.2163], ["O", 0.7729, 0.2653, 0.5492], ["O", 0.0637, 0.2393, 0.7938], ["Si", 0.3624, 0.1914, 0.1627], ["O", 0.3995, 0.3236, 0.9523], ["O", 0.2723, 0.9143, 0.7898], ["O", 0.6214, 0.1964, 0.6913], ["O", 0.9315, 0.6874, 0.8726], ["O", 0.3959, 0.9869, 0.3136], ["Ga", 0.6739, 0.8243, 0.8617], ["O", 0.1186, 0.5733, 0.886], ["O", 0.8357, 0.6121, 0.36], ["O", 0.2435, 0.7841, 0.298], ["O", 0.202, 0.3908, 0.8251], ["Si", 0.8783, 0.1862, 0.5699], ["O", 0.4183, 0.1641, 0.6435], ["O", 0.79, 0.9445, 0.365], ["Si", 0.6891, 0.8177, 0.6118], ["O", 0.7409, 0.8046, 0.7332], ["O", 0.6701, 0.5548, 0.1117], ["O", 0.6273, 0.4425, 0.9299], ["O", 0.9073, 0.4293, 0.6411], ["O", 0.6946, 0.3993, 0.7003], ["O", 0.0991, 0.451, 0.5405], ["O", 0.2814, 0.155, 0.2607]]}, "run_times": ["r²SCAN and HSE06 on the channel's crystal in our DFT code (8 atoms): 44 s on 16 vCPUs (Intel Xeon).", "melt, quench and vibrations of the glass with PET-MAD, 6 runs (116 atoms): 928 to 2,333 s each on 4 vCPUs (AMD EPYC, Intel Xeon).", "r²SCAN relaxation of the glass in our DFT code, 6 runs (116 atoms): 116 to 770 s each on 16 vCPUs (AMD EPYC, Intel Xeon).", "levels of the glass in our DFT code, once with HSE06 and twice with dielectric-dependent PBE0, 6 runs (116 atoms): 387 to 1,150 s each on 16 vCPUs (AMD EPYC, Intel Xeon).", "melt and quench of the insulator on the channel with PET-MAD, 10 runs (249 atoms): 586 to 1,186 s each on 16 vCPUs (Intel Xeon).", "r²SCAN relaxation of the stack in our DFT code, 10 runs (249 atoms): 223 to 527 s each on 16 vCPUs (AMD EPYC, Intel Xeon)."]}